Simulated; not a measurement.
{"formula": "Na2Bi2US6", "space_group": "C2/m", "property": "magnetic ground state among collinear orders", "method": {"name": "r²SCAN+rVV10", "program": "dft", "known_error": "On compounds of Ce, Yb and the actinides in our tests, it told rightly whether a magnet has a net moment or is an antiferromagnet in 29 of 41, and gave moments to 30 of 43 that have no magnetic order. Its competing phases and elements may have used any of our builds. Put on one zero, their energies agreed within 0.13 meV per atom in nine of ten, but about one magnetic run in fifty ended in another state."}, "notes": ["The moments are spins alone, and a site's is that within a sphere whose radius is about 0.4 of its atom's shortest bond.", "A label such as S1 counts that element's sites, in the structure's order.", "The values with spin–orbit coupling rest on a further run, with no atom moved and the spins started along c. All the others leave it out. A small change in an actinide's spin doesn't show that the coupling matters little.", "A partly filled 5f shell has several states in r²SCAN, and a calculation can end in one that is up to 0.1 eV per atom above the lowest, with another gap and another ranking of the magnetic orders.", "The moments on uranium are the spins alone, without the orbital moment, which opposes the spin and is usually as large or larger. The real moments on uranium, and their order, may be quite different, or they may vanish.", "r²SCAN puts the filled 5f levels of uranium too high and the empty ones too low, so the real gap may be much wider than r²SCAN's.", "The ground state's two gaps alone don't show whether spin–orbit coupling has inverted the bands.", "With spin–orbit coupling a gap in r²SCAN+rVV10 is usually too narrow, unless the bands are inverted, so it needn't be nearer the real one than the gap without."], "caution": "Some of these results are doubtful; see the notes after them.", "structure": {"cell": {"a": 7.041, "b": 12.04, "c": 7.002, "beta": 109.86}, "sites": [["Na", "4g", 0, 0.1714, 0], ["Bi", "4h", 0, 0.3314, 0.5], ["U", "2c", 0, 0, 0.5], ["S", "4i", 0.2347, 0, 0.2688], ["S", "8j", 0.2407, 0.1644, 0.733]], "relaxed_in": "r²SCAN+rVV10", "starting_structure": "a calculated one from the Alexandria database"}, "values": {"magnetic_order": "antiferromagnetic", "kind_of_order_is_decided_in_this_method": true, "net_moment_μB_per_formula_unit": 0.0, "site_moments_μB": {"U": [1.9, -1.9], "S1": [0.04, -0.04]}, "with_spin_orbit": {"sizes_of_spin_moments_μB": {"U": 1.77}}, "without_it_on_the_same_k_points": {"sizes_of_spin_moments_μB": {"U": 1.9}}, "list_of_orders": [{"order": "the ground state's order (spins opposed in all of the U–U pairs at 6.97 Å and none at 7.00 Å)", "energy_meV_per_magnetic_atom": -0.9}, {"order": "spins opposed in half of the U–U pairs at 6.97 Å and all at 7.00 Å", "energy_meV_per_magnetic_atom": -0.7}, {"order": "spins opposed in all of the U–U pairs at 6.97 Å and all at 7.00 Å", "energy_meV_per_magnetic_atom": -0.7}, {"order": "spins opposed in half of the U–U pairs at 6.97 Å and none at 7.00 Å", "energy_meV_per_magnetic_atom": -0.7}, {"order": "parallel spins", "energy_meV_per_magnetic_atom": 0}]}, "ground_state": {"method": "r²SCAN+rVV10", "program": "dft", "energy_above_hull_meV_per_atom": 24}, "notes_on_the_results": {"notes": ["By their coarse meshes of k-points, the list's energies can be several meV off.", "Spins are opposed in all of the U–U pairs at 6.97 Å and in none at 7.00 Å. The spins form alternating (010) layers, 6.0 Å apart. With its spins parallel, the net moment is 2.00 μB per formula unit, which counts the spin outside the spheres too.", "This is the lowest state found from seven collinear starts. The list's distances and energies, per U, are from rougher runs with fewer k-points, on the structure relaxed from parallel spins. With the full k-points, and relaxed only where that promised a gain, this state lies 0.9 meV per U below parallel spins. Relaxing this order promised next to no gain, so its structure is the one to which the parallel start relaxed. The list leaves out further states, from +0.2 up."]}}